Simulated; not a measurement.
{"formula": "KAgHfTe2Se", "space_group": "P2_1/m", "property": "point defect", "of": {"defect": "F on Te's site", "site": ["Te", "2e", 0.7803, 0.25, 0.0597]}, "method": {"name": "HSE06 supercell at one k-point, with the atoms held where r²SCAN+rVV10 left them after a search in PBEsol, and corrected for its size", "program": "VASP 6.6.1, with our DFT code for the band gap and the permittivities, and pydefect 0.10.1 for the correction"}, "notes": ["Only the nearest neighbours are listed, so longer bonds may be left out.", "A shallow level's depth isn't the hybrid's own, since the model takes its mass and permittivity from the study in r²SCAN.", "The remaining notes are on the crystal's structure and ground state.", "r²SCAN+rVV10 puts Cu's and Ag's filled d levels too high, so such a compound's gap is typically 0.6 to 1.1 eV too narrow, and can close."], "caution": "Some of these results are doubtful; see the notes after them.", "structure": {"cell": {"a": 8.557, "b": 4.096, "c": 10.297, "beta": 109.94}, "sites": [["K", "2e", 0.2404, 0.25, 0.2254], ["Ag", "2e", 0.4261, 0.25, 0.8989], ["Hf", "2e", 0.8219, 0.25, 0.3454], ["Te", "2e", 0.4067, 0.25, 0.6268], ["Te", "2e", 0.7803, 0.25, 0.0597], ["Se", "2e", 0.9594, 0.25, 0.627]], "relaxed_in": "r²SCAN+rVV10", "starting_structure": "a calculated one from the Open Quantum Materials Database"}, "values": {"host_band_gap_eV": 0.62, "stable_charges": [1, 0], "transition_levels": [{"charges": "+1/0", "above_valence_band_eV": 0.59, "below_conduction_band_eV": 0.03, "kind": "shallow donor"}]}, "ground_state": {"method": "r²SCAN+rVV10", "program": "our DFT code", "energy_above_hull_meV_per_atom": 0, "magnetic_order": "none"}, "notes_on_the_results": {"notes": ["Charges from +1 to −1 were calculated, in a supercell of 48 atoms whose images lie 10.9 Å apart. There, at one mean-value k-point, away from Γ, VASP relaxed twelve defect structures with PBEsol, and then, with r²SCAN+rVV10, the best at each charge that the defect held. A relaxation stops, often at its first step in the second functional, once it is predicted to gain under 4 meV more in the first or 8 meV in the second, and that gain is counted. One that runs out of steps may have up to 50 meV left. The size correction (after Kumagai and Oba) uses a static permittivity of 9 to 25 by axis, from our DFT code's perturbation theory with r²SCAN. That functional gives this crystal a direct gap of only 0.35 eV, so the permittivity is a rough one, from a coarse k-mesh that avoids the points of high symmetry. Of two sites it is on the one that is lowest at a charge of +1, by 0.48 eV in PBEsol. Its other charges were started only there, and on another site its levels may differ.", "VASP then ran HSE06 on three of the defect's structures and on the perfect cell, with the atoms held. Those are the states that were stable in r²SCAN or might become so, and the hybrid hasn't tested any other charge. The valence-band top is the perfect cell's highest level, moved by r²SCAN's step from its k-point to the true top, and the gap of 0.6 eV is HSE06's by our DFT code. These values leave out spin–orbit coupling, which narrows the ground state's gap by 0.04 eV.", "As the Fermi level rises through the gap, the defect's charge goes from +1 to 0. (+1/0) is shallow: no deeper state of its electron was found, and a hydrogen-like model with a calculated band mass of 0.52 free-electron masses binds it by roughly 0.033 eV. No negative state was found to be stable in the gap (though the crossing (+1/−1) lies only 0.04 eV inside the conduction band).", "Counting from the valence-band top, the study from r²SCAN+rVV10's energies, in the same gap, has (+1/−1) at 0.48 eV.", "At a charge of +1, it has 1 Hf at 1.93 Å, 2 Ag at 3.01 Å and 1 K at 3.76 Å, where Te had 3 Ag at 2.83 to 2.92 Å, 1 Hf at 2.84 Å and 3 K at 3.53 to 3.72 Å (of which 2 K are now 4.41 Å away and 1 Ag is now 3.54 Å away), and lies 1.0 Å off the site."], "on_the_method": {"known_error": "Twenty donors' levels were 0.13 eV from measured ones on average, but the eight deeper than 0.1 eV were 0.3 off and the worst 1.2."}}, "run_times": {"this_property": ["Our DFT code, r²SCAN single point, 2 runs (12 atoms): 18 s (32 k-points) and 43 s (120 k-points) on 4 vCPUs (Intel Xeon).", "Our DFT code, r²SCAN single point with band energies, 2 runs (12 atoms, 72 k-points): 15 s (bands at 120 k-points) and 21 s (bands at 37 k-points) on 16 vCPUs.", "Our DFT code, r²SCAN single point with band energies (12 atoms, 70 k-points, bands at 4 k-points): 27 s on 4 vCPUs (Intel Xeon).", "Our DFT code, HSE06 single point with band energies, 2 runs (12 atoms, 48 k-points): 6.0 min (bands at 3 k-points) and 6.5 min (bands at 5 k-points) on 16 vCPUs (Intel Xeon).", "Our DFT code, HSE06 single point (12 atoms, 48 k-points): 2.9 min on 16 vCPUs (Intel Xeon).", "Our DFT code, r²SCAN DFPT permittivity and Born charges with their ground state (12 atoms, 30 k-points): 5.8 min on 16 vCPUs (Intel Xeon).", "Our DFT code, r²SCAN DFPT Γ-point phonons with their ground state (12 atoms, 30 k-points): 23 min on 16 vCPUs (Intel Xeon).", "pydefect, finite-size charge corrections, 13 runs: 2 to 3 s each on 4 vCPUs (Intel Xeon), summing to 29 s.", "Its runs, timed or not, include those on the perfect crystal, and the semilocal search for the defect's structures."]}}